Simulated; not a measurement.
{"formula": "CsVSeS2", "space_group": "P-1", "property": "relaxed structure and formation energy", "method": {"name": "r²SCAN+rVV10", "program": "dft"}, "notes": ["A learned potential took the relaxation's first steps, and DFT finished it. No distortion of lower symmetry was looked for, except any that an order of spins or orbitals brings, so the crystal may be unstable against one.", "The hull is built from a list of measured and predicted phases of these elements, in the same method. Most of those were relaxed by a learned potential and then loosely by DFT, which in a few left the potential's cell as it was.", "In our tests the cohesive energies of 22 transition metals missed by 0.4 eV per atom on average, and a compound carries its elements' errors in proportion.", "A label such as S1 counts that element's sites, in the structure's order.", "The formation energy is relative to bcc Cs, bcc V, trigonal Se and orthorhombic S₈.", "Our list of phases has no other structure of this formula, so none was compared.", "Its gap is called direct or indirect in the zone of the magnetic cell, which is twice as large as the crystal's primitive cell and folds its bands.", "Without a U, the gap in r²SCAN+rVV10 of a compound with moments on an open d shell can be several times too narrow.", "r²SCAN+rVV10 can choose the wrong magnetic order, or give one to a crystal that really has none."], "caution": "Some of these results are doubtful; see the notes after them.", "structure": {"cell": {"a": 5.884, "b": 7.304, "c": 8.28, "alpha": 122.87, "beta": 94.76, "gamma": 104.62}, "sites": [["Cs", "2i", 0.2738, 0.2925, 0.1159], ["V", "2i", 0.2307, 0.9462, 0.5062], ["Se", "2i", 0.1897, 0.6684, 0.5949], ["S", "2i", 0.1659, 0.2751, 0.6906], ["S", "2i", 0.3864, 0.9033, 0.2589]], "relaxed_in": "r²SCAN+rVV10", "before_relaxation": {"source": "a guess, made by putting other elements into another crystal's structure, and relaxing or resizing it with learned potentials", "space_group": "P-1", "cell": {"a": 6.023, "b": 7.518, "c": 8.111, "alpha": 109.7, "beta": 102.5, "gamma": 108}, "sites": [["Cs", "2i", 0.2224, 0.3425, 0.1453], ["V", "2i", 0.2197, 0.9392, 0.5019], ["Se", "2i", 0.1999, 0.6511, 0.5874], ["S", "2i", 0.199, 0.2317, 0.6757], ["S", "2i", 0.3601, 0.9382, 0.2726]]}}, "values": {"formation_energy_eV_per_atom": -1.175, "energy_above_hull_meV_per_atom": 4, "cohesive_energy_eV_per_atom": 4.09, "band_gap_eV": 0.58, "gap_is_direct": false, "least_direct_gap_eV": 0.74, "density_g_per_cm3": 3.9, "volume_Å3_per_atom": 27.83, "magnetic_order": "antiferromagnetic", "kind_of_order_is_decided_in_this_method": true, "net_moment_μB_per_formula_unit": 0.0, "dimensions_of_bonding": 3, "is_polar": false, "nearest_neighbours_Å": {"V–S": 2.2, "Se–Se": 2.44, "Cs–S": 3.43}, "neighbours": {"Cs": "6 S at 3.43 to 4.14 Å, 4 Se at 3.56 to 4.10 Å, 1 Cs at 3.93 Å and 2 V at 4.16 and 4.19 Å [1 more S at 4.31 Å]", "V": "4 S at 2.20 to 2.40 Å, 1 Se at 2.47 Å and 2 V at 3.02 and 3.09 Å [VS₄Se trigonal bipyramid]", "Se": "1 Se at 2.44 Å, 1 V at 2.47 Å (Se–Se–V 114°) and 4 Cs at 3.56 to 4.10 Å", "S1": "2 V at 2.20 and 2.31 Å (84° apart) and 2 Cs at 3.43 and 3.45 Å", "S2": "2 V at 2.21 and 2.40 Å (84° apart) and 4 Cs (1 at 3.65, 2 at 3.79 and 1 at 4.14 Å)"}, "lowest_mixture_of_other_formulas": [{"formula": "V5S8", "space_group": "C2/m", "share_of_atoms": 0.379, "formation_energy_eV_per_atom": -1.218, "structure_is_from": "the Materials Project"}, {"formula": "Cs3VS4", "space_group": "Pnma", "share_of_atoms": 0.333, "formation_energy_eV_per_atom": -1.453, "structure_is_from": "the Materials Project"}, {"formula": "CsSe4", "space_group": "Pbcm", "share_of_atoms": 0.188, "formation_energy_eV_per_atom": -0.534, "structure_is_from": "the Materials Project"}, {"formula": "Cs3VSe4", "space_group": "Pnma", "share_of_atoms": 0.1, "formation_energy_eV_per_atom": -1.328, "structure_is_from": "Alexandria"}], "energy_above_that_mixture_meV_per_atom": 4}, "notes_on_the_results": {"notes": ["The crystal's relaxation moved far from the starting structure.", "Through its 1 Se and 4 S, V shares edges with 2 V. That count leaves out Cs."], "on_the_method": {"known_error": "On compounds with a large volume per atom in our tests, it missed measured formation enthalpies by 0.06 eV per atom and volumes by 1.7% on average. Its competing phases and elements may have used any of our builds. Put on one zero, their energies agreed within 0.13 meV per atom in nine of ten, but about one magnetic run in fifty ended in another state."}}, "run_times": {"relaxation_and_ground_state": ["The learned potential PET-OMat, first guess at the structure, which DFT may not use (10 atoms): 9 s on 4 vCPUs (AMD EPYC).", "r²SCAN+rVV10 single point, 32 runs (spin-polarised): from 7 s (20 atoms, 24 k-points, light settings) to 30 s (20 atoms, 90 k-points) on 16 vCPUs, summing to 7.6 min.", "r²SCAN+rVV10 single point (10 atoms, 48 k-points, light settings): 8 s on 4 vCPUs (AMD EPYC).", "r²SCAN+rVV10 relaxation, 2 runs (10 atoms, spin-polarised): 8 s (72 k-points, 2 steps) and 56 s (80 k-points, 12 steps) on 16 vCPUs.", "r²SCAN+rVV10 single point with band energies, 3 runs (20 atoms, 90 k-points, spin-polarised): from 27 s (bands at 52 k-points) to 2.2 min (bands at 156 k-points) on 16 vCPUs, summing to 3.2 min.", "Together these used 3.2 vCPU-hours."]}}